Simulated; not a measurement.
{"material": "amorphous SiO₂/largely crystalline HfO₂ with an oxide layer of 75% Y and 25% Sc", "family": "dipole layers between amorphous silica and largely crystalline hafnia", "design": {"dopant": "Y", "codopant": "Sc", "share": 25}, "added_cations_1e14_per_cm2": {"Sc": 1.81, "Y": 5.44}, "method": "Learned potentials made this structure. NEP89 quenched the two films, and PET-MAD relaxed them, and then, with every mass set to 25 u, melted the middle of the stack at 5000 K, held it at 3200 K for 4.5 ps, cooled it to 1400 K in 9 ps and then to 100 K, and relaxed it. r²SCAN at 500 eV (PAW, Γ point, dipole correction) then relaxed it for up to 12 steps, towards 0.12 eV/Å. Atoms tagged 0 stayed where the potentials put them, and those tagged 2 moved as one body. The undoped stacks' and crystalline oxides' values were calculated beforehand in the DFT code, with the same PAW files. A threshold shift is the vacuum step of a blank, which is the same stack with a layer of HfO₂, less this stack's.", "check_against_measurements": "This method missed its check: for six elements, differences between mean shifts were 0.32 V off, where 0.25 was allowed and predicting no change gives 0.44. That supports a large change's direction, and not its size. The other quantities are unchecked. Measured with Sc alone, in other stacks: −0.05 V for a whole film of its oxide, with fixed charge taken out (Adachi et al., ECS Transactions 11(4), 157, 2007). Measured with Y alone, in other stacks: −0.14 V for 0.1 nm of its oxide, and −0.22 V for 0.7 nm (Zheng et al., IEEE Transactions on Electron Devices, 2022).", "limits": "There is no silicon channel, gate metal or fixed charge, and the layer was put at the interface by hand. The potentials have no explicit long-range electrostatics. PET-MAD's energies favour large dipoles more than r²SCAN's do, so it probably exaggerates differences between layers. The slab's free faces can set its gap. The melt's height is fixed by an assumed volume for each oxide, which the added thickness mostly repeats.", "note": "This is one small glass. Its step scatters from glass to glass by 0.6 to 1.2 V, depending on the layer, so only the mean of many is a prediction. A state's shares are as the DFT code divides it among the atoms, and another division would give other shares.", "zero_of_the_shifts": "The blank only adds HfO₂ to HfO₂, which should shift nothing, yet its vacuum step lies 0.26 ± 0.05 V from that of the stack with no layer, for an unknown cause. So the zero of these shifts is unsure by about that much, and those from the blank were mostly more negative than the measured ones.", "threshold_shift_of_all_cells_V": {"mean": -0.371, "standard_error": 0.071, "cells": 128, "mean_from_the_stack_with_no_layer": -0.106}, "r2SCAN": {"vacuum_step_hafnia_less_silica_eV": -0.397, "slab_gap_eV": 4.001, "highest_filled_state_shares": {"O": 0.95, "Si": 0.0, "Hf": 0.05, "Y": 0.0, "Sc": 0.0}, "lowest_empty_state_shares": {"O": 0.47, "Si": 0.01, "Hf": 0.38, "Y": 0.08, "Sc": 0.07}, "threshold_shift_V": -0.955, "largest_force_left_eV_per_angstrom": 0.086, "dopants": {"Sc": {"effective_coordination_number": 4.87, "oxygen_bond_angstrom": 2.083, "share_of_its_oxygens_on_Si": 0.55, "share_of_its_oxygens_on_Hf": 0.36}, "Y": {"effective_coordination_number": 6.04, "oxygen_bond_angstrom": 2.302, "share_of_its_oxygens_on_Si": 0.44, "share_of_its_oxygens_on_Hf": 0.52}}, "Si_O_Si_bridges": 43, "oxygens_on_one_Si": 10, "O_O_bonds": 0}, "structure_from_the_learned_potentials": {"cell_angstrom": [10.5, 10.5, 29.0], "elements": "O O O O Si O O Si O Si O Si O O O O O Si Si O O Si Si Si O Si O O O Si O O O Si Si O O O Si O Si O O Si O Si O O Si O O O O O Si O O O O O O Si O Si Si O O O Si O O Si O O Hf O O O O O Hf O Hf Hf O O O Hf Hf O Hf Hf O O Hf Hf O O O O O O O O O Hf O O Hf Hf O O O O O O O Hf O O O Hf Hf Hf O Hf Hf O O O Hf O O O Hf O O O Hf O Hf O Hf O O O O O O O O Y Y O O O O O Y Sc Y Sc Y Y", "tags": "11101010110011101010101001111111010100000111000000000001100111001111000111221212221211212222211111112212122121221211212111211122221221122111212211111111111111111111", "positions_angstrom": [[2.94, 5.318, 11.904], [8.089, 8.261, 9.994], [7.461, 5.401, 11.459], [5.884, 2.443, 5.694], [0.184, 2.829, 11.316], [0.564, 1.267, 5.609], [9.608, 1.949, 12.231], [8.22, 1.629, 8.494], [8.914, 5.929, 9.316], [3.132, 5.935, 10.423], [4.979, 0.571, 7.46], [3.121, 4.092, 7.877], [7.434, 8.26, 12.552], [0.945, 9.234, 10.244], [1.539, 8.047, 12.715], [8.508, 2.124, 5.454], [9.762, 9.303, 12.101], [9.2, 8.319, 6.071], [1.803, 8.342, 9.186], [8.0, 7.351, 5.465], [5.557, 0.844, 10.054], [5.835, 0.018, 8.712], [8.645, 8.24, 11.521], [1.862, 1.843, 8.971], [3.276, 1.653, 5.825], [4.489, 7.973, 9.143], [8.283, 1.896, 10.083], [3.314, 4.779, 9.323], [9.97, 4.251, 11.028], [2.135, 4.364, 12.996], [7.126, 2.844, 12.288], [1.893, 6.85, 9.862], [7.012, 6.582, 7.742], [8.927, 5.484, 10.872], [3.934, 6.487, 6.364], [3.276, 9.019, 9.341], [9.583, 1.3, 7.691], [5.411, 6.386, 5.67], [4.66, 1.943, 6.644], [0.157, 7.94, 5.422], [6.974, 6.236, 6.141], [1.301, 0.128, 12.724], [3.066, 1.546, 9.99], [8.037, 1.68, 11.677], [1.915, 0.639, 7.88], [9.534, 1.0, 6.087], [1.792, 3.168, 8.009], [2.84, 7.321, 5.505], [8.152, 7.243, 8.702], [7.395, 0.229, 8.306], [2.162, 9.77, 5.619], [4.149, 7.168, 7.806], [7.429, 4.682, 5.823], [3.195, 5.057, 6.589], [1.643, 8.293, 6.002], [4.213, 0.167, 12.178], [4.474, 6.905, 10.378], [9.048, 9.944, 5.82], [7.467, 2.858, 7.736], [9.652, 8.872, 15.145], [5.574, 4.434, 13.582], [4.299, 1.264, 10.989], [4.41, 3.12, 7.733], [1.981, 0.748, 6.234], [5.634, 2.977, 12.892], [0.577, 2.024, 9.972], [5.764, 8.914, 8.952], [4.577, 2.722, 11.673], [7.337, 3.072, 6.128], [9.196, 7.953, 7.674], [1.437, 8.235, 7.599], [0.923, 9.301, 11.885], [9.225, 8.744, 17.863], [1.876, 0.999, 18.907], [2.07, 0.632, 23.15], [0.318, 7.03, 23.574], [7.451, 7.426, 16.384], [2.073, 9.878, 21.566], [1.145, 9.945, 17.243], [5.571, 9.886, 21.562], [9.069, 0.633, 23.148], [5.57, 7.359, 21.763], [8.982, 9.91, 19.451], [5.57, 0.636, 23.147], [4.105, 4.268, 17.719], [3.799, 10.01, 14.973], [5.57, 2.109, 21.757], [7.85, 2.175, 17.734], [7.321, 8.472, 22.046], [7.321, 4.59, 23.519], [5.57, 5.885, 23.151], [0.322, 3.218, 22.048], [3.821, 4.589, 23.523], [0.268, 8.975, 19.934], [8.011, 9.415, 16.356], [0.469, 1.407, 17.141], [7.31, 8.833, 19.96], [5.305, 8.922, 17.355], [7.269, 0.063, 18.079], [6.476, 5.123, 16.342], [0.32, 4.588, 23.519], [9.071, 7.354, 21.753], [1.505, 3.21, 17.484], [7.323, 7.032, 23.573], [5.624, 6.346, 18.882], [7.321, 3.222, 22.045], [2.07, 7.351, 21.76], [8.89, 3.568, 16.813], [3.819, 8.47, 22.05], [8.519, 5.468, 16.274], [7.321, 9.84, 23.521], [0.319, 9.838, 23.517], [7.004, 3.278, 19.295], [2.07, 2.101, 21.758], [4.615, 0.722, 18.446], [3.826, 8.806, 19.867], [3.818, 7.031, 23.578], [5.419, 4.456, 19.396], [9.071, 2.104, 21.758], [0.942, 1.37, 15.162], [6.23, 2.113, 16.589], [3.212, 2.355, 18.278], [3.82, 3.222, 22.048], [5.572, 6.876, 17.011], [3.613, 1.835, 16.296], [2.021, 9.454, 19.168], [2.07, 5.882, 23.152], [5.57, 4.637, 21.564], [3.82, 1.781, 23.574], [3.822, 9.839, 23.523], [5.08, 0.384, 16.354], [7.319, 1.783, 23.572], [9.068, 9.882, 21.563], [10.238, 6.132, 17.069], [5.558, 9.647, 19.294], [9.071, 4.631, 21.562], [0.32, 1.779, 23.577], [1.922, 7.583, 18.037], [0.366, 8.11, 16.823], [3.91, 6.42, 15.962], [9.07, 5.884, 23.145], [3.924, 3.223, 19.972], [0.321, 8.467, 22.045], [2.072, 4.63, 21.567], [5.194, 1.942, 14.074], [8.744, 5.9, 14.38], [2.982, 3.726, 14.211], [6.584, 10.087, 15.099], [9.066, 0.804, 16.196], [0.896, 5.194, 13.544], [1.367, 7.177, 15.319], [2.86, 1.333, 14.005], [2.061, 5.532, 16.98], [5.185, 7.844, 13.587], [9.522, 1.262, 18.746], [9.556, 6.836, 11.707], [1.536, 3.03, 12.206], [7.572, 0.328, 12.37], [6.746, 6.255, 13.28], [5.945, 9.694, 13.19], [3.228, 7.991, 14.368], [0.018, 6.862, 13.754], [4.894, 3.705, 15.62], [9.879, 0.406, 14.043]]}, "structure_after_r2SCAN": {"cell_angstrom": [10.5, 10.5, 29.0], "elements": "O O O O Si O O Si O Si O Si O O O O O Si Si O O Si Si Si O Si O O O Si O O O Si Si O O O Si O Si O O Si O Si O O Si O O O O O Si O O O O O O Si O Si Si O O O Si O O Si O O Hf O O O O O Hf O Hf Hf O O O Hf Hf O Hf Hf O O Hf Hf O O O O O O O O O Hf O O Hf Hf O O O O O O O Hf O O O Hf Hf Hf O Hf Hf O O O Hf O O O Hf O O O Hf O Hf O Hf O O O O O O O O Y Y O O O O O Y Sc Y Sc Y Y", "tags": "11101010110011101010101001111111010100000111000000000001100111001111000111221212221211212222211111112212122121221211212111211122221221122111212211111111111111111111", "positions_angstrom": [[2.863, 5.385, 11.884], [8.016, 8.286, 9.944], [7.371, 5.475, 11.455], [5.884, 2.443, 5.694], [0.133, 2.863, 11.27], [0.564, 1.267, 5.609], [9.563, 2.006, 12.19], [8.22, 1.629, 8.494], [8.897, 5.939, 9.322], [3.093, 5.959, 10.397], [4.979, 0.571, 7.46], [3.121, 4.092, 7.877], [7.334, 8.349, 12.484], [0.881, 9.272, 10.158], [1.356, 8.068, 12.631], [8.508, 2.124, 5.454], [9.652, 9.374, 11.956], [9.2, 8.319, 6.071], [1.78, 8.36, 9.172], [8.0, 7.351, 5.465], [5.568, 0.859, 10.049], [5.835, 0.018, 8.712], [8.548, 8.28, 11.467], [1.862, 1.843, 8.971], [3.276, 1.653, 5.825], [4.464, 7.982, 9.139], [8.242, 1.957, 10.066], [3.29, 4.789, 9.318], [9.899, 4.276, 10.991], [2.002, 4.458, 12.938], [7.112, 2.931, 12.312], [1.856, 6.87, 9.841], [7.012, 6.582, 7.742], [8.84, 5.504, 10.88], [3.934, 6.487, 6.364], [3.253, 9.027, 9.345], [9.583, 1.3, 7.691], [5.411, 6.386, 5.67], [4.66, 1.943, 6.644], [0.157, 7.94, 5.422], [6.974, 6.236, 6.141], [1.194, 0.162, 12.613], [3.087, 1.624, 9.946], [7.99, 1.768, 11.659], [1.915, 0.639, 7.88], [9.534, 1.0, 6.087], [1.792, 3.168, 8.009], [2.84, 7.321, 5.505], [8.152, 7.243, 8.702], [7.395, 0.229, 8.306], [2.162, 9.77, 5.619], [4.149, 7.168, 7.806], [7.429, 4.682, 5.823], [3.195, 5.057, 6.589], [1.643, 8.293, 6.002], [4.119, 0.308, 12.109], [4.442, 6.913, 10.366], [9.048, 9.944, 5.82], [7.467, 2.858, 7.736], [9.374, 8.744, 14.894], [5.533, 4.534, 13.572], [4.313, 1.386, 10.937], [4.41, 3.12, 7.733], [1.981, 0.748, 6.234], [5.592, 3.085, 12.846], [0.562, 2.025, 9.954], [5.736, 8.925, 8.955], [4.635, 2.863, 11.54], [7.337, 3.072, 6.128], [9.196, 7.953, 7.674], [1.437, 8.235, 7.599], [0.812, 9.337, 11.793], [8.723, 8.593, 17.576], [1.48, 1.097, 18.582], [1.666, 0.707, 22.796], [-0.087, 7.106, 23.22], [7.005, 7.333, 15.79], [1.669, 9.954, 21.212], [0.637, 9.988, 17.037], [5.167, 9.961, 21.208], [8.665, 0.708, 22.794], [5.166, 7.434, 21.409], [8.58, 9.886, 19.117], [5.166, 0.711, 22.793], [3.687, 4.376, 17.444], [3.469, 10.103, 14.861], [5.166, 2.184, 21.403], [7.474, 2.227, 17.678], [6.917, 8.548, 21.692], [6.917, 4.665, 23.165], [5.166, 5.96, 22.797], [-0.082, 3.293, 21.694], [3.417, 4.664, 23.169], [-0.134, 8.984, 19.578], [7.709, 9.37, 16.019], [0.047, 1.552, 16.916], [6.914, 8.839, 19.624], [5.052, 8.953, 17.088], [6.914, 0.132, 17.806], [6.292, 5.022, 16.839], [-0.084, 4.663, 23.166], [8.667, 7.429, 21.4], [1.151, 3.321, 17.248], [6.919, 7.108, 23.219], [5.105, 6.511, 18.736], [6.917, 3.298, 21.692], [1.666, 7.426, 21.406], [8.722, 3.406, 16.657], [3.415, 8.546, 21.696], [8.283, 5.328, 16.174], [6.916, 9.915, 23.167], [-0.085, 9.913, 23.163], [6.715, 3.301, 19.234], [1.666, 2.176, 21.405], [4.228, 0.754, 18.194], [3.427, 8.87, 19.551], [3.414, 7.106, 23.224], [5.124, 4.574, 19.029], [8.667, 2.179, 21.405], [0.663, 1.475, 14.993], [5.932, 2.208, 16.462], [2.849, 2.43, 18.006], [3.416, 3.297, 21.694], [5.299, 6.94, 16.835], [3.362, 1.956, 16.068], [1.634, 9.565, 18.914], [1.666, 5.957, 22.798], [5.166, 4.712, 21.21], [3.415, 1.856, 23.22], [3.417, 9.915, 23.169], [4.818, 0.469, 16.152], [6.915, 1.858, 23.218], [8.664, 9.957, 21.209], [9.928, 6.087, 16.898], [5.163, 9.678, 19.034], [8.667, 4.706, 21.208], [-0.084, 1.854, 23.224], [1.608, 7.646, 17.844], [0.031, 8.107, 16.692], [3.775, 6.425, 15.684], [8.666, 5.959, 22.792], [3.624, 3.32, 19.627], [-0.083, 8.543, 21.691], [1.668, 4.705, 21.213], [5.028, 2.057, 13.966], [8.56, 5.763, 14.295], [2.83, 3.851, 14.163], [6.255, 10.144, 14.883], [8.765, 0.676, 15.893], [0.724, 5.236, 13.444], [1.146, 7.224, 15.225], [2.618, 1.451, 13.9], [1.795, 5.562, 16.792], [4.942, 7.984, 13.318], [9.141, 1.262, 18.515], [9.45, 6.884, 11.683], [1.492, 3.087, 12.142], [7.529, 0.415, 12.348], [6.574, 6.422, 13.256], [5.776, 9.776, 12.976], [3.017, 8.076, 14.225], [-0.219, 6.871, 13.721], [4.675, 3.803, 15.512], [9.678, 0.372, 13.884]]}, "run_times": ["melt and quench of 2 cells with the learned potential PET-MAD, 64 runs (164 atoms): 2,374 to 6,176 s each on 4 vCPUs (AMD EPYC, Intel Xeon).", "r²SCAN relaxation, 128 runs (164 atoms): 116 to 1,543 s each on 16 vCPUs (AMD EPYC, Intel Xeon).", "HSE06 single point, 4 runs (164 atoms): 417 to 856 s each on 16 vCPUs (AMD EPYC, Intel Xeon)."]}